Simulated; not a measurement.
{"formula": "Sr2YMoO6", "space_group": "P2_1/c", "property": "band gap", "method": {"name": "HSE06, without phonons or spin–orbit coupling", "program": "dft", "known_error": "In our one test on a magnet of a 4d or 5d metal HSE06's gap was about 2 eV wider than the measured one, and in 44 magnetic insulators of 3d metals it missed by 0.7 eV on average."}, "notes": ["Those differ slightly, which adds to the error of any difference between the runs, and can by itself fail a check.", "The least direct gap is taken within one spin.", "HSE06's band edges were sought on its k-mesh, at points where the ground state's bands lie at or near their edges, and where its own levels pointed to a narrower gap. So a place that symmetry doesn't fix is usually taken from those bands, and is only rough.", "An atomic sphere holds only a third to three quarters of a 4d or 5d ion's spin.", "Coordinates of k are in the reciprocal axes of the conventional cell.", "The remaining notes are on the crystal's structure and ground state.", "The gap in r²SCAN+U may be too narrow, but a U on Mo or W can also open a gap in a crystal that is really a metal.", "r²SCAN+U can choose the wrong magnetic order, or give one to a crystal that really has none.", "A U can give moments to a compound with one d electron that really has none, as it does the metal SrVO₃, and VO₂, whose ions really pair."], "caution": "Some of these results are doubtful; see the notes after them.", "values": {"band_gap_eV": 1.24, "gap_type": "indirect", "valence_top_at": "zone-boundary point k = (0.5, 0, 0)", "conduction_bottom_at": "Γ", "least_direct_gap_eV": 1.39, "least_direct_gap_at": "near k = (0, 0, 0.4)", "sizes_of_the_largest_moments_within_atomic_spheres_μB": {"Mo": 0.52}}, "structure": {"cell": {"a": 5.769, "b": 5.834, "c": 10.036, "beta": 124.49}, "sites": [["Sr", "4e", 0.2569, 0.0378, 0.7522], ["Y", "2a", 0, 0, 0], ["Mo", "2d", 0.5, 0, 0.5], ["O", "4e", 0.1888, 0.021, 0.2637], ["O", "4e", 0.2647, 0.6875, 0.035], ["O", "4e", 0.3481, 0.219, 0.0414]], "relaxed_in": "r²SCAN+U (U = 2.7 eV on Mo)", "starting_structure": "a calculated one from the Alexandria database"}, "ground_state": {"method": "r²SCAN+U", "program": "dft", "energy_above_hull_meV_per_atom": 0, "band_gap_eV": 0.9, "magnetic_order": "ferromagnetic"}, "notes_on_the_results": {"notes": ["Both edges belong to the majority spin.", "HSE06 can hold up moments and open a false gap in a compound of a 4d or 5d metal that is really a metal, as many ruthenates and molybdates are."]}, "run_times": {"this_property": ["HSE06 single point with band energies (20 atoms, 24 k-points, bands at 5 k-points, spin-polarised): 78 s on 16 vCPUs (AMD EPYC).", "PBEsol+U single point, 2 runs (20 atoms, 8 k-points, spin-polarised): 10 s each on 4 vCPUs (AMD EPYC).", "PBEsol+U search for the lowest filling of the orbitals (20 atoms, 8 k-points, spin-polarised, light settings): 1.8 min on 4 vCPUs (AMD EPYC).", "HSE06 single point with band energies (20 atoms, 24 k-points, bands at 5 k-points, spin-polarised): 3.9 min on 16 vCPUs (AMD EPYC).", "Together these used 92 vCPU-minutes."]}}